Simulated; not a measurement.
{"formula": "Ba2CaMoO6", "space_group": "Fm-3m", "property": "point defect", "of": {"defect": "O vacancy"}, "method": {"name": "r²SCAN supercell at one k-point, searched from several starting structures in PBEsol, corrected for its size, and set against HSE06's band edges", "program": "VASP 6.6.1, with our DFT code for the band edges and the permittivity, and pydefect 0.10.1 for the correction", "known_error": "Seven anion vacancies' levels were 0.6 eV from measured ones on average; formation energies were 0.5 eV off for Schottky and Frenkel pairs, nearly all in halides, and a like calculation of neutral oxygen vacancies was 0.8 eV off."}, "notes": ["Charges from +2 to 0 were calculated, in a supercell of 60 atoms whose images lie 10.3 Å apart. There, at one mean-value k-point, away from Γ, VASP relaxed six defect structures with PBEsol, and then, with r²SCAN, the best at each charge that the defect held. A relaxation stops, often at its first step in the second functional, once it is predicted to gain under 4 meV more in the first or 8 meV in the second, and that gain is counted. One that runs out of steps may have up to 50 meV left. The size correction (after Kumagai and Oba) uses a static permittivity of 37.", "In such a compound of Mo, HSE06's gap may be too wide as well as too narrow, and the levels' depths err with it. The edges' error also passes into the formation energies of charged states, and of those with a shallow or localised carrier.", "The remaining notes are on the crystal's structure and ground state.", "The gap in r²SCAN is typically 20 to 30% too narrow, by our tests."], "caution": "Some of these results are doubtful; see the notes after them.", "values": {"host_band_gap_eV": 3.46, "stable_charges": [2, 1, 0], "further_charges_may_be_stable": true, "transition_levels": [{"charges": "+2/+1", "above_valence_band_eV": 2.63, "below_conduction_band_eV": 0.82, "kind": "electron localised at the defect"}, {"charges": "+1/0", "above_valence_band_eV": null, "below_conduction_band_eV": null}], "formation_energy_with_fermi_level_at_valence_band_top_eV": {"+2": -5.53, "+1": -2.9, "0": null}, "formation_energy_with_fermi_level_in_mid_gap_eV": -2.07, "growth_for_these_energies": {"favours_the_defect": "most", "chemical_potentials_from_elements_at_0_K_eV": {"O": -4.0}, "in_equilibrium_with": ["elemental Mo", "solid CaO from the Materials Project", "solid BaO from the Materials Project"]}, "opposite_growth": {"chemical_potentials_from_elements_at_0_K_eV": {"O": -1.1}, "in_equilibrium_with": ["O₂ gas at 1000 K and 1 bar"], "adds_to_formation_energy_eV": 2.9}, "unpaired_electrons": {"+2": 0, "+1": 1}, "capture_of_a_carrier": {"charge_before": 1, "captures": "hole", "zero_phonon_line_eV": 2.63, "relaxation_energy_eV": 0.79, "mean_phonon_energy_meV": 80, "huang_rhys_factor": 9.9, "classical_barrier_to_nonradiative_capture_eV": 1.07, "emission_peak_if_radiative_eV": 1.84, "emission_width_at_300_K_eV": 0.62}}, "structure": {"cell": {"a": 8.391}, "sites": [["Ba", "8c", 0.25, 0.25, 0.25], ["Ca", "4a", 0, 0, 0], ["Mo", "4b", 0.5, 0.5, 0.5], ["O", "24e", 0.2712, 0, 0]], "relaxed_in": "r²SCAN", "starting_structure": "a measured one from the Crystallography Open Database"}, "ground_state": {"method": "r²SCAN", "program": "our DFT code", "energy_above_hull_meV_per_atom": 0, "magnetic_order": "none"}, "notes_on_the_results": {"notes": ["The perfect crystal gains by a distortion that a defect or a carrier set off in another calculation, so it is probably unstable at 0 K, and these numbers are for the undistorted form.", "Aligned by the mean electrostatic potential, HSE06's valence-band top lies 0.71 eV below r²SCAN's, and its conduction-band bottom 0.27 eV above r²SCAN's, whose gap is 2.49 eV with the supercell's settings. Unless it is said below, a deep level stays put while those edges move, so its depth changes by that edge's shift.", "At the level (+2/+1) the electron is localised on a single Mo (one with 5 O neighbours). Its energy is taken from the orbital that it fills, in the distorted cell with that orbital empty, since r²SCAN would spread it out, and moves with the conduction-band bottom from r²SCAN to HSE06. The level (+1/0) isn't given: a further electron may well be held like the one before it, but this method can't show how deeply. It isn't known whether the defect can turn negative.", "At a charge of +2, its nearest Mo (at first 1.92 Å away) moves about 0.1 Å outwards, and its nearest Ca (at first 2.28 Å away) moves by under 0.05 Å on average. At a charge of +1 the defect has the localised electron. 71% of its orbital is on one Mo. The Mo's 5 bonds to O, of 1.78 to 1.87 Å, lengthen by between 0.00 and 0.07 Å.", "At a charge of +1 the defect can capture a hole from the valence-band top, which frees 2.63 eV. The atoms then move, by 1.7 amu^½ Å in mass-weighted distance, and give 0.79 eV to phonons, so the emission peaks at 1.84 eV. Of that relaxation, 0.31 eV is the correction for the cell's size, mostly for the ions' polarisation beyond it. The motion and its forces are only those within the cell. By the forces that set off that motion, the phonons' mean energy is 80 meV, and so the Huang–Rhys factor is 9.9. That makes the band 0.59 eV wide at half its height in the cold, and 0.62 eV at 300 K. The two states' parabolas cross 1.1 eV up, which is the classical barrier to capture without light. Any error in HSE06's gap passes into these energies. Stiff modes rule the phonons' mean energy, so the Huang–Rhys factor is a lower bound. In our tests in GaN, this method's emission peaks were 0.15 to 0.9 eV too low.", "Whether the perfect crystal traps an electron as deeply isn't known.", "These numbers aren't settled, and are only for information. With the Fermi level at the valence-band top, the formation energy came out at 0.55 eV or less at a charge of 0. A bound isn't a run's energy, but that of the next charge with a weakly bound carrier added.", "O₂ is taken as no richer than at 1000 K and 1 bar, and all else is at 0 K. With the Fermi level less than 2.90 eV above the valence-band top its energy is below zero, so it would form until it had pushed the Fermi level back."]}, "run_times": {"this_property": ["Our DFT code, r²SCAN single point (10 atoms, 4×4×4 k-mesh): 6 s on 4 vCPUs (AMD EPYC).", "Our DFT code, HSE06 single point (10 atoms, 4×4×4 k-mesh): 12 s on 16 vCPUs (AMD EPYC).", "Our DFT code, r²SCAN single point with band energies (10 atoms, 5×5×5 k-mesh, bands at 4 k-points): 8 s on 4 vCPUs (AMD EPYC).", "Our DFT code, r²SCAN DFPT Γ-point phonons, permittivity and Born charges with their ground state (10 atoms, 5×5×5 k-mesh, further k-points of its own for the field's response): 23 s on 16 vCPUs (AMD EPYC).", "pydefect, finite-size charge corrections, 8 runs: 2 s each on 4 vCPUs, summing to 16 s.", "Its runs, timed or not, include those on the perfect crystal, and any on an element, but not those behind its hull of competing phases."]}}